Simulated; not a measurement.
{"formula": "BaCuZn2F8", "space_group": "P-1", "property": "band gap", "method": {"name": "HSE06, without phonons or spin–orbit coupling", "program": "dft", "known_error": "In our tests on 44 magnetic insulators of 3d metals, HSE06 missed the measured gap, mostly an edge of absorption, by 0.7 eV on average, and was usually too wide."}, "notes": ["The least direct gap is taken within one spin.", "HSE06's band edges were sought on its k-mesh, at points where the ground state's bands lie at or near their edges, and where its own levels pointed to a narrower gap. So a place that symmetry doesn't fix is usually taken from those bands, and is only rough.", "Excitations within a partly filled d shell can absorb light far below this gap.", "Coordinates of k are in the reciprocal axes of the conventional cell.", "The remaining notes are on the crystal's structure and ground state.", "r²SCAN can choose the wrong magnetic order, or give one to a crystal that really has none."], "caution": "The crystal's structure or ground state is in some doubt; see the notes after the results.", "values": {"band_gap_eV": 4.74, "gap_type": "indirect, but nearly direct", "valence_top_at": "near k = (0.19, 0.26, −0.35)", "conduction_bottom_at": "zone-boundary point k = (0, 0.5, 0)", "least_direct_gap_eV": 4.76, "least_direct_gap_at": "zone-boundary point k = (0, 0.5, 0)", "sizes_of_the_largest_moments_within_atomic_spheres_μB": {"Cu": 0.83}}, "structure": {"cell": {"a": 4.589, "b": 5.078, "c": 7.572, "alpha": 85, "beta": 90.75, "gamma": 83.06}, "sites": [["Ba", "1a", 0, 0, 0], ["Cu", "1b", 0, 0, 0.5], ["Zn", "2i", 0.4651, 0.4556, 0.6868], ["F", "2i", 0.1333, 0.772, 0.324], ["F", "2i", 0.1554, 0.7554, 0.71], ["F", "2i", 0.3542, 0.2827, 0.4782], ["F", "2i", 0.4368, 0.2729, 0.9164]], "relaxed_in": "r²SCAN", "starting_structure": "a calculated one from the Alexandria database"}, "ground_state": {"method": "r²SCAN", "program": "dft", "energy_above_hull_meV_per_atom": 102, "band_gap_eV": 1.41, "magnetic_order": "ferromagnetic", "kind_of_order_is_decided_in_this_method": false}, "notes_on_the_results": {"notes": ["Both edges belong to the minority spin.", "The remaining notes are on the crystal's structure and ground state.", "The magnetic order is undecided, since the lowest states are too close to rank with confidence."]}, "run_times": {"this_property": ["HSE06 single point with band energies (12 atoms, 40 k-points, bands at 5 k-points, spin-polarised): 32 s on 16 vCPUs (AMD EPYC)."]}}